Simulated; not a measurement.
{"kind": "the pinning of a ferroelectric domain wall by a point defect", "material": "HfO₂", "phase": "the polar orthorhombic phase (Pca2₁), with its long axis a, its polar and spacer layers of oxygen stacked along b, and its polar axis c. Its non-polar parent is taken as the cubic fluorite", "condition": "on its own relaxed lattice", "wall": "180° wall on (010), with the tetragonal pattern reversed and the polar layers in register, which is locally Pbca", "domains": "B is A under the operation (a,b,−c) about a cation's site of the cubic fluorite. The tetragonal pattern is the oxygen columns' alternating shift along a.", "route": "As the wall moves, the threefold oxygens pass through the cations' plane, into the next tetrahedron along c. A layer that is half switched shears towards the monoclinic phase, and isn't counted as a form of this wall.", "defect": "F in place of O, with a charge of +1", "site": "at (0.25, 0.25, 0.25) of the non-polar parent's cell. The oxygen's site has 4 cation neighbours in A and 4 in B", "method": "Plane-wave PAW DFT at 0 K, with no applied field and no zero-point energy, in our DFT code, whose builds are named with the runs below. The main method is r²SCAN+rVV10, on whose forces the structures were relaxed. The periodic cell has 168 sites and two walls, and is 35 Å long. Its vectors are held at the clean cell's, midway through a step. The defect repeats every 7.3 Å along the wall, one to 53 Å², and every energy is for that area. A uniform background balances its charge, with no correction. Its images make a charged sheet, whose field can attract a wall that is more polarisable than a domain. One wall was put at 4 places, 5.0 Å apart. At each, the defect began on its own site, wherever the switching had carried that, and its diffusion wasn't searched. Deep in a domain the defect lies 10.0 Å or more from either wall. Each time DFT relaxed it, the learned potential PET-MAD then relaxed 11 shaken copies, and DFT tried the lowest other forms that it found, and those from the wall's other places, if any. PET-MAD also relaxed up to 12 starts each time with one nearby oxygen moved by about 1 Å. DFT tried up to three low forms from those, and any like forms from the other places, short of a hop, which lowered none of the structures. A wall's stated distance leaves out any slide or lean of under a fifth of a step. At its lowest place, the host's moves and any empty site count from a clean cell whose wall lies only about there, which can shift them by 0.1 Å or more. A climbing elastic band joins each place to the next. It began on the clean wall's path, and on another too where PET-MAD found a lower one from other orders of the moving rows. The values in r²SCAN, PBEsol, LDA and HSE06 are single points on the main method's structures, stretched to each one's own lattice, which tend to agree better than separate relaxations would. Our DFT code's energies are on a shifted 2×2×1 k-mesh, at a cutoff of 540 eV (510 in HSE06). Its search for lower electronic states was on for each of those points, which were closed shells, without spin.", "numerical_checks": "For 55 cases in AlN, GaN and ZnO, a cell of 1.5 or 2 times the area, with longer columns, changed 54 bindings by 0.012 eV on average (7% of their mean size, and 0.15 eV at most, though some under 0.04 eV rose by half or more), and one by 0.22 eV, or 46% (GaN's N vacancy with a charge of +3, which took another form in the wider cell). But the barrier through the defect, less the clean wall's, fell in 46 of the 47 that have one, on average by about 100% of its mean size, and in nine enough to change its sign. For three defects in PbTiO₃, at 2.25 times the area, those two changes were 27% and 87%. For six at HfO₂'s Pbca wall, at twice the area, they were 7% and 104%, and for a charged vacancy the second changed sign. At another of HfO₂'s (010) walls three bindings fell by 8 to 38%, most for a charged vacancy that had held the wall partway through a step. So barriers, and such bindings, hold only for the cell that is named. Other walls of fluorites, and the niobates, hadn't been compared so. In 16 cases VASP's bindings on the same structures differed by 4% on average. Three times as many shaken copies changed none of 15 defects in AlN, HfO₂ and PbTiO₃ by over 1 meV, but shakes can miss a lower form altogether. Only fluorites can have had such starts, and the method says if they did. ", "series": ["The 180° wall on (010), with the tetragonal pattern reversed and the polar layers in register, which is locally Pbca, moving so that the threefold oxygens pass through the cations' plane, into the next tetrahedron along c, in HfO₂, on its own relaxed lattice, with a defect at (0.25, 0.25, 0.25) of the non-polar parent's cell, in a supercell of 168 sites, changing the defect", "The 180° wall on (010), with the tetragonal pattern reversed and the polar layers in register, which is locally Pbca, moving so that the threefold oxygens pass through the cations' plane, into the next tetrahedron along c, with F in place of O, with a charge of +1, at (0.25, 0.25, 0.25) of the non-polar parent's cell, in a supercell of 168 sites, changing the crystal"], "lab_check": "No measured wall energy, barrier or binding energy was found for HfO₂ or ZrO₂, so these values are unchecked. Of the first twelve 180° walls calculated in Hf₀.₅Zr₀.₅O₂, the main method's lowest is the one that is locally Pbca, which is the one that has been imaged (PMC8814215). That is a weak test, since earlier calculations agree. A preprint's line scans find more La at two of HfO₂'s walls than in the domains (arXiv:2603.15041), and our mark, set beforehand, was that La paired with a vacancy binds by over 0.05 eV at more than half of the walls. It does so at four of the six that were calculated, one of them by only 0.07 eV, and the other two give no binding, since the vacancy hops. That too is weak, as it tests only a sign, and our rule for telling a hop was settled after those runs.", "frame": "The wall lies in the xy plane, with the domain A above it and B below, and a step moves it upwards, so that B grows. From the non-polar parent, A's cations are shifted against its anions towards +x, and B's towards −x, and at a 90° wall both towards +z as well. A row is a line of atoms along x.", "meanings": "The binding energy is how far the lowest of the wall's places lies below the defect deep in the domain that it prefers. It's about zero or negative for a defect that repels the wall. It's counted from the named site, and another may be far lower even in a domain. The highest climb is the largest rise from any place to a later one as the wall passes, where steps beyond those calculated are taken to have the clean barrier.", "binding_energy_eV": {"r²SCAN+rVV10": 0.0, "r²SCAN": 0.0, "PBEsol": 0.0, "LDA": 0.0, "HSE06": 0.0}, "energy_deep_in_B_less_that_deep_in_A_eV": {"r²SCAN+rVV10": 0.0, "r²SCAN": 0.001, "PBEsol": 0.0, "LDA": 0.0, "HSE06": 0.001}, "clean_wall's_barrier_eV": {"r²SCAN+rVV10": 0.826, "r²SCAN": 0.856, "PBEsol": 0.806, "LDA": 0.84, "HSE06": 0.93}, "barrier_of_the_step_through_the_defect_upwards_and_downwards_eV": {"r²SCAN+rVV10": [0.929, 0.951], "r²SCAN": [0.957, 0.989], "PBEsol": [0.894, 0.921], "LDA": [0.93, 0.949], "HSE06": [1.024, 1.063]}, "highest_climb_to_pass_the_defect_upwards_and_downwards_eV": {"r²SCAN+rVV10": [0.966, 0.966], "r²SCAN": [1.005, 1.005], "PBEsol": [0.935, 0.935], "LDA": [0.963, 0.963], "HSE06": [1.08, 1.08]}, "agreement": "Every method puts the defect's binding energy to the wall within 0.02 of zero. The methods agree on the sign of the barrier of the step through the defect, as the mean of its two directions, less the clean wall's, and span 15% of the largest value. The methods agree on the sign of the highest climb to pass the defect, in the harder direction, less the clean wall's barrier, and span 18% of the largest value.", "as_the_wall_passes": {"states": ["defect deep in A", "wall 5.0 Å below the defect", "top of band 1", "wall 0.0 Å below the defect", "top of band 2", "wall 5.0 Å above the defect", "top of band 3", "wall 10.0 Å above the defect", "defect deep in B"], "energies_eV": {"r²SCAN+rVV10": [0.0, 0.013, 0.93, 0.037, 0.966, 0.015, 0.909, 0.0, 0.0], "r²SCAN": [0.0, 0.015, 0.972, 0.048, 1.005, 0.016, 0.944, 0.0, 0.001], "PBEsol": [0.0, 0.014, 0.902, 0.041, 0.935, 0.014, 0.89, 0.0, 0.0], "LDA": [0.0, 0.011, 0.913, 0.033, 0.963, 0.014, 0.921, 0.0, 0.0], "HSE06": [0.0, 0.017, 1.053, 0.056, 1.08, 0.017, 1.021, 0.0, 0.001]}}, "in_r²SCAN+rVV10": {"clean_wall_energy_mJ_per_m2": -39, "single_domain": {"lattice_Å": {"a": 5.231, "b": 5.018, "c": 5.043}, "change_of_polarisation_as_the_wall_passes_by_Berry_phases_µC_per_cm2": 136.1}, "deep_in_A": {"F in place of O": {"distances_to_the_nearest_counter_ions_Å": [2.17, 2.26, 2.32, 2.37], "Bader_charge": -0.82}, "furthest_move_of_a_host_atom": "Hf, by 0.15 Å"}, "deep_in_B": {"F in place of O": {"distances_to_the_nearest_counter_ions_Å": [2.17, 2.26, 2.32, 2.37], "Bader_charge": -0.82}, "furthest_move_of_a_host_atom": "Hf, by 0.15 Å"}, "at_the_lowest_of_the_wall's_places": {"F in place of O": {"distances_to_the_nearest_counter_ions_Å": [2.17, 2.26, 2.32, 2.37], "Bader_charge": -0.82}, "furthest_move_of_a_host_atom": "Hf, by 0.15 Å"}}, "from_the_last_filled_level_to_the_first_empty_one_on_the_k-mesh_deep_in_A_deep_in_B_and_at_the_lowest_place_eV": {"about": "The charged sheet bends the bands across this cell, which can narrow these by 1 eV or more, and in a squat cell its images can widen them. So they're neither the crystal's gap nor a lone defect's level.", "r²SCAN+rVV10": [4.85, 4.85, 4.85], "HSE06": [5.95, 5.95, 5.95], "with_the_walls_and_no_defect": {"r²SCAN+rVV10": 5.1, "HSE06": 6.25}}, "structure_in_r²SCAN+rVV10": {"about": "The atoms within 3.9 Å of the defect at the lowest of the wall's places, in Å from it.", "atoms": ["F 0.000 0.000 0.000", "Hf -1.315 1.404 1.010", "Hf 1.307 1.075 -1.497", "Hf 1.284 -1.649 0.999", "Hf -1.320 -1.301 -1.472", "O 2.460 -0.214 -0.041", "O -2.477 -0.223 -0.027", "O 0.525 -0.706 -2.329", "O -0.016 2.557 -0.438", "O -0.020 -2.577 -0.387", "O 0.533 1.862 1.901", "O 0.496 -0.726 2.597", "O -1.982 0.494 -2.384", "O -2.005 0.484 2.649", "O -1.992 -2.139 1.933", "O 2.517 2.404 -0.436", "O -2.536 2.393 -0.406", "O 0.528 1.891 -3.131", "O 2.508 -2.839 -0.406", "O -2.527 -2.827 -0.436"]}, "run_times": ["r²SCAN+rVV10 relaxation of the unit cell in our DFT code, with starts or steps proposed by the learned potential PET-MAD, and its Berry phases (12 atoms): 73 s on 8 vCPUs (AMD EPYC).", "r²SCAN+rVV10 relaxations and elastic bands of a clean wall in our DFT code, with starts or steps proposed by the learned potential PET-MAD (84 atoms): 2,595 s on 8 vCPUs (AMD EPYC).", "r²SCAN+rVV10 single points in our DFT code, with a search for lower electronic states, 2 runs (84 to 168 atoms): 558 to 1,245 s each on 8 vCPUs (AMD EPYC).", "r²SCAN+rVV10 relaxations and elastic bands of the clean wall in the defect's cell, in our DFT code, with starts or steps proposed by the learned potential PET-MAD (168 atoms): 2,444 s on 16 vCPUs (AMD EPYC).", "r²SCAN+rVV10 relaxations of the defect with the wall at one place, in our DFT code, with starts or steps proposed by the learned potential PET-MAD, 6 runs (168 atoms): 172 to 425 s each on 16 vCPUs (AMD EPYC, Intel Xeon).", "r²SCAN+rVV10 relaxations in our DFT code, where the defect's forms at the wall's places differed, from each other's: 19 s on 16 vCPUs (Intel Xeon).", "a search by the learned potential PET-MAD for forms of the defect with one anion moved far, and r²SCAN+rVV10 relaxations in our DFT code of any low ones, 6 runs: 81 to 215 s each on 16 vCPUs (AMD EPYC, Intel Xeon).", "r²SCAN+rVV10 elastic bands of one step of the wall, in our DFT code, with starts or steps proposed by the learned potential PET-MAD, 3 runs (168 atoms): 1,231 to 2,152 s each on 16 vCPUs (AMD EPYC).", "r²SCAN relaxation of the unit cell in our DFT code, with starts or steps proposed by the learned potential PET-MAD, and its Berry phases (12 atoms): 61 s on 8 vCPUs (AMD EPYC).", "r²SCAN single points in our DFT code, with a search for lower electronic states (168 atoms): 1,211 s on 8 vCPUs (AMD EPYC).", "PBEsol relaxation of the unit cell in our DFT code, with starts or steps proposed by the learned potential PET-MAD, and its Berry phases (12 atoms): 63 s on 8 vCPUs (AMD EPYC).", "PBEsol single points in our DFT code, with a search for lower electronic states (168 atoms): 417 s on 8 vCPUs (AMD EPYC).", "LDA relaxation of the unit cell in our DFT code, with starts or steps proposed by the learned potential PET-MAD, and its Berry phases (12 atoms): 55 s on 8 vCPUs (AMD EPYC).", "LDA single points in our DFT code, with a search for lower electronic states (168 atoms): 275 s on 8 vCPUs (AMD EPYC).", "HSE06 relaxation of the unit cell in our DFT code, with starts or steps proposed by the learned potential PET-MAD (12 atoms): 63 s on 8 vCPUs (AMD EPYC).", "HSE06 single points in our DFT code, with a search for lower electronic states (168 atoms): 107 s on one H200.", "r²SCAN+rVV10 single points in our DFT code, with a search for lower electronic states (168 atoms): 1,741 s on 16 vCPUs (Intel Xeon).", "r²SCAN single points in our DFT code, with a search for lower electronic states (168 atoms): 1,248 s on 16 vCPUs (AMD EPYC).", "PBEsol single points in our DFT code, with a search for lower electronic states (168 atoms): 1,163 s on 16 vCPUs (Intel Xeon).", "LDA single points in our DFT code, with a search for lower electronic states (168 atoms): 406 s on 16 vCPUs (AMD EPYC).", "HSE06 single points in our DFT code, with a search for lower electronic states (168 atoms): 204 s on one H100."]}